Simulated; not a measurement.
{"formula": "AgZn3(CO3)4", "space_group": "C2", "property": "effective masses", "method": {"name": "r²SCAN without spin–orbit coupling or phonons, as the bare bands' conductivity masses, averaged over each edge's carriers at 300 K", "program": "The DFT code and BoltzTraP2 26.3.1", "known_error": "We have no test on magnets or on bands as narrow as its electrons' and holes', whose masses depend strongly on the functional, and whose real carriers often hop as small polarons."}, "notes": ["A carrier's mass is the harmonic mean over directions.", "The distance to the next band is the least at one k-point, among the states within 0.1 eV of the edge.", "The moments are held in their order, which a real crystal may have lost at 300 K. Another order, even of nearly the same energy, can halve or double a heavy mass.", "Values are capped at 50 mₑ. A heavier mass is only rough, and the interpolation's noise can make it far too light.", "The remaining notes are on the crystal's structure and ground state.", "r²SCAN can choose the wrong magnetic order, or give one to a crystal that really has none."], "caution": "Some of these results are doubtful; see the notes after them.", "values": {"electron_mass_mₑ": 6.7, "electron_masses_by_direction_mₑ": {"at 3° from a": 2.5, "at 3° from the normal to the ab plane": 27, "along b": "over 50"}, "electron_density_of_states_mass_mₑ": 7.1, "effective_density_of_conduction_states_at_300_K_per_cm3": 4.7e+20, "distance_to_the_next_conduction_band_of_its_spin_eV": 4.15, "hole_mass_mₑ": 3.8, "hole_masses_by_direction_mₑ": {"at 12° from [10−1]": 2.6, "along b": 3.6, "along [101]": 8.8}, "hole_density_of_states_mass_mₑ": 6.0, "effective_density_of_valence_states_at_300_K_per_cm3": 3.7e+20, "distance_to_the_next_valence_band_of_its_spin_eV": 0.02}, "structure": {"cell": {"a": 7.544, "b": 9.538, "c": 6.074, "beta": 111.56}, "sites": [["Ag", "2a", 0, 0, 0], ["Zn", "2a", 0, 0.4287, 0], ["Zn", "4c", 0.2295, 0.737, 0.5351], ["C", "2b", 0, 0.0052, 0.5], ["C", "2b", 0, 0.4671, 0.5], ["C", "4c", 0.2295, 0.6998, 0.0417], ["O", "2b", 0, 0.6017, 0.5], ["O", "2b", 0, 0.8721, 0.5], ["O", "4c", 0.0673, 0.3997, 0.3649], ["O", "4c", 0.0803, 0.0729, 0.3785], ["O", "4c", 0.1774, 0.766, 0.1881], ["O", "4c", 0.2035, 0.265, 0.0952], ["O", "4c", 0.2189, 0.5636, 0.0276]], "relaxed_in": "r²SCAN", "starting_structure": "a calculated one from the Alexandria database"}, "ground_state": {"method": "r²SCAN", "program": "dft", "energy_above_hull_meV_per_atom": 35, "magnetic_order": "antiferromagnetic", "kind_of_order_is_decided_in_this_method": false}, "notes_on_the_results": {"notes": ["Electrons: 2.49 mₑ at 3° from a, 27.1 at 3° from the normal to the ab plane and 120 along b, with a harmonic mean of 6.73. Their density-of-states mass, with all bands and valleys, is 7.09 mₑ. At the edge's own wavevector, the next band of its spin lies 4.60 eV higher. Among the states within 0.1 eV of the edge, that vertical distance falls to about 4.15 eV.", "HSE06 puts a band edge in another valley, so the masses may differ from these.", "The gap of these bands, 0.31 eV, is well under HSE06's, 1.28, so their edges may be other states than the real ones, or have other shapes.", "The magnetic cell is twice as large as the crystal's primitive cell. That folds the bands, so the next band can be the same one, brought from another wavevector.", "The remaining notes are on the crystal's structure and ground state.", "The crystal's relaxation began in space group R32 with 20 atoms in the primitive cell, and didn't keep that symmetry.", "The magnetic order is undecided, since the states that were compared may fill their orbitals differently.", "Against the structure on which the magnetic orders were first compared, the lowest one's relaxation shifts atoms by up to 0.25 Å.", "Without a U, the gap in r²SCAN of a compound with moments on an open d shell can be several times too narrow."]}, "run_times": {"this_property": ["r²SCAN single point with band energies, 7 runs (40 atoms, 108 k-points, spin-polarised): from 77 s (bands at 42 k-points) to 5.0 min (bands at 284 k-points) on 16 vCPUs (AMD EPYC), summing to 21 min.", "BoltzTraP2, band interpolation and Boltzmann transport (40 atoms, 12 bands, 557 irreducible k-points): 8 s on 4 vCPUs (AMD EPYC).", "Together these used 5.5 vCPU-hours."]}}